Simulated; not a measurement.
{"material": "amorphous Al₃O₃N", "defect": "F in place of N", "method": "These results are calculated by density functional theory, in the hybrid HSE06 unless a key names another functional. The film is modelled by 6 periodic cells, with no surface, which were chosen from 12 for a low energy and a wide gap. First the learned potential PET-MAD-S 1.6 quenched them from the melt at about 60 K/ps, with springs to keep hot anions from pairing. r²SCAN then aged each by keeping whichever of over 100 local disturbances lowered it, and r²SCAN+rVV10 relaxed it to zero stress. Plain r²SCAN then relaxed its atoms once more. Each site is a random N atom of a cell. The film only relaxes about the defect, and isn't melted or annealed with it, so an impurity that was there during growth may be bonded otherwise. Our plane-wave PAW DFT code relaxed each charge at fixed volume and spin, first in r²SCAN (500 eV) from distorted starts and from the neighbouring charges' structures, and then in HSE06 (450 eV) from the best of those, at the k-point (¼, ¼, ¼), with Γ too for the band edges. Spin–orbit coupling and zero-point motion are left out. Charged cells have Kumagai and Oba's correction, and vertical levels that of Gake et al., both in our own code, with the film's dielectric constants from perturbation theory in r²SCAN, at Γ in one to three of its cells.", "known_error": "In our tests, mostly on vacancies, H and main-group guests in oxides and nitrides, a site's thermodynamic level in HSE06 moved by 0.05 eV in VASP at the same structures (root mean square), by 0.2 in a cell four times as large, and by 0.2 with 60% more starts, which moved a mean of six sites by 0.1. Most hardly moved, and a few by 1 eV or more. Those starts moved HSE06's vertical levels by 0.4 eV, and formation energies in both HSE06 and r²SCAN by 0.2, apart from two sites in Si₃N₄. Where we compared them, HSE06's gaps of such cells lay from about 1.5 eV under measured ones (SiO₂ and AlN) to about 1 over (Nb₂O₅), so whether a level near an edge is in a real film's gap isn't settled.", "check_against_measurements": "We found no measured level of an identified defect in an amorphous nitride. In HSE06, eleven vertical levels in amorphous oxides were 0.9 eV from measured absorption, photoemission and detrapping energies (root mean square), which misses our bar of 0.6, though an absorption also has the attraction that these leave out. The error in a change was 1.2 eV, against 2.1 for predicting none. HSE06's thermodynamic levels in two silicate glasses failed against redox potentials in melts: under 80% of pairs were in order, and changes were worse than predicting none. A melt compensates each charge and these cells don't, and the errors follow the defect's charge, by about 1 eV for each unit.", "definitions": "A level is the Fermi level at which two relaxed charges are equal in energy, whatever barrier lies between them. A vertical level keeps the atoms of its first charge, and has no attraction between electron and hole. Each method's edges are its own highest filled and lowest empty levels of the same cell with nothing added. They can be tail states, and they and the film's own traps can lie on the miscoordinated atoms that a fast quench leaves. U is the level at which a charge gains an electron less that at which it loses one. It is given only at sites where every carrier is on or beside the defect, so its mean needn't be the difference of the mean levels. A carrier counts as spread if under about half of it lies in a sphere of 15 atoms' volume. So small a cell can't hold a shallow, hydrogen-like state. A state with no unpaired electron is spin-restricted. Each method has its own state of each charge, which is the lowest that it found, except that one with a spread carrier has to be 0.7 eV lower to count, and one with a carrier trapped elsewhere 0.5 eV. Charges that weren't tried can be lower, as the film itself can trap further carriers. A bond is any contact within 0.45 Å of the covalent radii's sum that no third atom bridges at over 80°. Formation energies have the Fermi level at the method's own valence edge, and exchange atoms with F₂ molecules and N₂ molecules. They leave out what the glass itself gained, where undoing the defect shows a gain. An atom's spin or share is that in its Voronoi cell.", "charges_tried": ["+2", "+1", "0", "−1"], "site": "2 of 6", "place_angstrom": [6.74, 4.03, 8.42], "bonds_of_the_N_that_was_there_in_r2scan": "Al at 1.88, Al at 1.89, Al at 1.92, Al at 1.94 Å", "the_host_cells_atoms_by_number_of_bonds_in_r2scan": {"Al": {"4": 33, "5": 14, "6": 1}, "N": {"4": 16}, "O": {"2": 1, "3": 46, "4": 1}}, "structure_before_relaxing_made_from_the_r2scan_host": {"lattice_angstrom": [[10.83, -0.021, -0.147], [-0.018, 10.621, 0.015], [-0.146, 0.015, 10.441]], "positions_angstrom": {"Al1": [10.69, 5.09, 6.1], "Al2": [5.33, 10.4, 3.78], "Al3": [3.83, 0.73, 1.38], "Al4": [0.95, 2.64, 6.53], "Al5": [10.08, 8.61, 6.7], "Al6": [8.13, 3.46, 7.27], "Al7": [7.91, 5.09, 4.01], "Al8": [6.47, 2.72, 2.48], "Al9": [2.58, 6.71, 5.22], "Al10": [0.28, -0.1, 8.35], "Al11": [0.52, 5.83, 0.44], "Al12": [1.4, 1.16, 0.45], "Al13": [2.4, 9.8, 6.02], "Al14": [5.52, 9.74, 6.76], "Al15": [6.26, 5.84, 8.37], "Al16": [10.57, 10.01, 4.4], "Al17": [7.61, 9.39, 5.25], "Al18": [5.13, 4.28, 5.08], "Al19": [6.81, 8.02, 2.64], "Al20": [9.78, 3.62, 1.84], "Al21": [5.9, 6.08, 0.78], "Al22": [2.0, 3.89, 9.03], "Al23": [5.61, 6.8, 5.37], "Al24": [7.56, 3.8, 10.16], "Al25": [9.07, 10.27, 0.11], "Al26": [6.55, 1.73, 5.51], "Al27": [9.34, 2.59, 4.32], "Al28": [3.84, 0.28, 8.81], "Al29": [3.45, 6.28, -0.08], "Al30": [4.07, 6.45, 3.14], "Al31": [4.03, 7.61, 7.81], "Al32": [8.48, 0.0, 2.88], "Al33": [1.47, 7.63, 7.89], "Al34": [8.14, 0.36, 7.85], "Al35": [9.42, 7.2, 4.07], "Al36": [9.36, 6.21, 8.26], "Al37": [2.45, 9.14, 3.05], "Al38": [1.61, 2.55, 3.37], "Al39": [6.6, 0.96, -0.03], "Al40": [2.16, 9.0, 0.1], "Al41": [8.26, 7.08, 0.03], "Al42": [3.68, 1.49, 5.9], "Al43": [1.11, 5.94, 3.24], "Al44": [5.14, 3.01, 8.13], "Al45": [5.31, 8.86, -0.07], "Al46": [10.78, 8.47, 1.59], "Al47": [10.2, 2.21, 9.25], "Al48": [3.98, 3.88, 2.24], "N49": [4.31, 5.56, 1.53], "N50": [4.08, 5.74, 4.91], "N51": [10.48, 0.5, 9.99], "N52": [4.77, 9.23, 8.45], "N53": [2.74, 0.24, 10.27], "N54": [6.61, 7.81, 0.82], "N55": [2.71, 8.03, 6.5], "N56": [2.49, 7.31, 3.38], "N57": [9.31, 8.7, 5.09], "N58": [7.06, 0.17, 6.4], "N59": [4.36, 10.44, 5.41], "N60": [8.26, 3.55, 3.0], "N61": [5.06, 2.73, 6.18], "N62": [-0.16, 6.99, 7.38], "N63": [7.04, 9.61, 3.5], "O64": [1.22, 4.16, 7.43], "O65": [0.57, 9.86, 6.54], "O66": [10.7, 7.27, 2.91], "O67": [7.95, 6.73, 3.15], "O68": [5.43, 3.91, 3.37], "O69": [5.04, 6.16, 9.61], "O70": [2.9, 0.61, 7.28], "O71": [1.05, 7.47, 0.61], "O72": [1.55, 9.93, 4.37], "O73": [9.31, 0.78, 4.34], "O74": [8.66, 2.04, 8.21], "O75": [3.65, 3.57, 8.73], "O76": [5.44, 7.45, 3.58], "O77": [5.31, 1.39, 8.89], "O78": [1.87, 5.15, 10.28], "O79": [1.11, 5.73, 5.05], "O80": [7.54, -0.07, 9.43], "O81": [1.16, 2.73, -0.46], "O82": [10.95, 5.01, 1.82], "O83": [4.59, 2.29, 1.76], "O84": [6.26, 1.41, 3.76], "O85": [10.7, 2.56, 2.94], "O86": [9.31, 8.52, 0.47], "O87": [3.93, 10.11, 2.73], "O88": [5.23, 6.51, 7.14], "O89": [6.66, 5.3, 5.25], "O90": [7.48, 5.35, 0.52], "O91": [7.72, 6.85, 8.64], "O92": [2.14, 1.5, 2.04], "O93": [9.98, 9.72, 2.68], "O94": [10.52, 3.32, 5.43], "O95": [9.37, 5.64, 4.89], "O96": [2.41, 4.09, 3.03], "O97": [6.35, 8.34, 5.93], "O98": [9.41, 3.28, 0.08], "O99": [9.66, 6.06, 9.97], "O100": [9.35, 4.68, 7.42], "O101": [9.41, 9.77, 7.85], "O102": [1.44, 9.54, 1.67], "O103": [2.12, 2.13, 5.17], "O104": [2.76, 6.8, 8.72], "O105": [6.78, 2.63, 0.64], "O106": [5.39, 10.5, 0.67], "O107": [8.13, 0.56, 1.3], "O108": [7.92, 2.83, 5.64], "O109": [3.71, 8.1, 0.36], "O110": [0.3, 1.59, 7.77], "O111": [1.25, 9.09, 8.89], "F112": [6.74, 4.03, 8.42]}}, "gap_in_hse06_ev": 4.77, "gap_in_r2scan_ev": 3.84, "levels": [{"charges": "+2/+1", "above_valence_edge_in_hse06_ev": 4.44, "below_conduction_edge_in_hse06_ev": 0.32, "above_valence_edge_in_r2scan_ev": 3.58, "notes_on_hse06": ["Here the spin changes on the atoms beside the F, and hardly on the F itself."]}, {"charges": "+1/0", "above_valence_edge_in_hse06_ev": 3.2, "below_conduction_edge_in_hse06_ev": 1.57, "above_valence_edge_in_r2scan_ev": 2.52, "notes_on_hse06": ["Here the spin changes on the atoms beside the F, and hardly on the F itself."]}, {"charges": "0/−1", "above_valence_edge_in_hse06_ev": 4.43, "below_conduction_edge_in_hse06_ev": 0.33, "above_valence_edge_in_r2scan_ev": 3.67, "notes_on_hse06": ["Here a carrier lies mainly on the film's atoms beyond the defect's first neighbours at charge −1, in a trap that the film has anyway or that the defect made."]}, {"charges": "+2/0", "above_valence_edge_in_hse06_ev": 3.82, "below_conduction_edge_in_hse06_ev": 0.95, "above_valence_edge_in_r2scan_ev": 3.05}], "vertical_levels": [{"from_charge": "0", "to_charge": "+1", "above_valence_edge_in_hse06_ev": 0.62, "below_conduction_edge_in_hse06_ev": 4.14}], "u_by_charge_in_hse06_ev": {"+1": -1.25}, "states_in_hse06": [{"charge": "+2", "unpaired_electrons": 0, "lowest_of_the_charges_tried_at_fermi_levels": "below 3.82 eV", "formation_energy_in_hse06_ev": -6.72, "formation_energy_in_r2scan_ev": -5.06, "correction_included_in_hse06_ev": 0.72, "bonds_of_the_added_F": "Al at 1.78, Al at 1.82 Å", "unpaired_electrons_tried_in_either_method": [0], "starts": {"HSE06": 1, "r²SCAN": 10}, "largest_force_ev_per_angstrom": 0.027, "relaxed_positions_of_atoms_that_moved_over_0.15_angstrom": {"Al1": [10.74, 5.29, 6.19], "Al2": [5.3, 10.24, 3.81], "Al6": [8.93, 3.17, 6.78], "Al8": [6.01, 2.44, 2.44], "Al20": [10.27, 3.62, 1.92], "Al24": [7.86, 3.74, 11.44], "Al27": [9.38, 2.54, 4.17], "Al38": [1.79, 2.42, 3.45], "Al43": [1.12, 6.09, 3.3], "Al44": [5.0, 2.94, 8.01], "N60": [8.55, 3.71, 2.83], "O75": [3.53, 3.49, 8.59], "O82": [11.23, 5.05, 1.85], "O83": [4.41, 2.29, 1.69], "O84": [6.12, 1.31, 3.76], "O85": [10.88, 2.54, 3.12], "O94": [10.33, 3.12, 5.61], "O96": [2.52, 3.96, 3.16], "O98": [9.56, 3.2, 0.32], "O105": [6.73, 2.58, 0.8], "O108": [7.91, 2.83, 5.39], "F112": [6.34, 4.16, 8.21]}}, {"charge": "+1", "unpaired_electrons": 1, "carriers": "on or beside the defect", "formation_energy_in_hse06_ev": -2.28, "formation_energy_in_r2scan_ev": -1.48, "correction_included_in_hse06_ev": 0.19, "bonds_of_the_added_F": "Al at 1.76, Al at 1.94 Å", "atoms_with_most_spin": [{"atom": "Al44", "spin": 0.38, "from_the_added_atom_angstrom": 2.8, "bonds": "O at 1.69, O at 1.81, N at 1.91 Å"}, {"atom": "Al15", "spin": 0.21, "from_the_added_atom_angstrom": 1.9, "bonds": "O at 1.73, O at 1.75, O at 1.82, F at 1.94 Å"}, {"atom": "F112", "spin": 0.12}], "unpaired_electrons_tried_in_either_method": [1], "starts": {"HSE06": 1, "r²SCAN": 18}, "largest_force_ev_per_angstrom": 0.024, "relaxed_positions_of_atoms_that_moved_over_0.15_angstrom": {"Al1": [10.71, 5.29, 6.18], "Al6": [8.93, 3.18, 6.82], "Al20": [9.92, 3.64, 1.92], "Al22": [1.86, 3.85, 9.03], "Al24": [7.74, 3.87, 10.52], "Al44": [4.91, 3.01, 7.96], "O64": [1.06, 4.23, 7.44], "O69": [5.04, 5.92, 9.65], "O75": [3.3, 3.2, 8.45], "O85": [10.78, 2.62, 3.07], "O90": [7.51, 5.42, 0.72], "O94": [10.32, 3.09, 5.65], "O98": [9.5, 3.23, 0.21], "F112": [7.23, 4.2, 8.87]}}, {"charge": "0", "unpaired_electrons": 0, "carriers": "on or beside the defect", "lowest_of_the_charges_tried_at_fermi_levels": "above 3.82 eV and below 4.43 eV", "formation_energy_in_hse06_ev": 0.92, "formation_energy_in_r2scan_ev": 1.04, "bonds_of_the_added_F": "Al at 1.72, Al at 1.97 Å", "unpaired_electrons_tried_in_either_method": [0, 2], "starts": {"HSE06": 1, "r²SCAN": 30}, "largest_force_ev_per_angstrom": 0.013, "relaxed_positions_of_atoms_that_moved_over_0.15_angstrom": {"Al15": [6.2, 5.7, 8.27], "Al20": [10.05, 3.58, 2.01], "Al24": [7.87, 3.85, 10.84], "Al38": [1.73, 2.46, 3.43], "Al43": [1.05, 6.1, 3.31], "Al44": [5.08, 3.06, 7.94], "O69": [5.08, 5.91, 9.63], "O75": [3.56, 3.48, 8.57], "O82": [11.1, 5.02, 1.91], "O85": [10.82, 2.47, 3.08], "O90": [7.53, 5.44, 0.83], "O96": [2.57, 3.94, 3.14], "O98": [9.64, 3.19, 0.33], "F112": [7.67, 4.15, 9.15]}}, {"charge": "−1", "unpaired_electrons": 1, "carriers": "some trapped elsewhere in the film", "lowest_of_the_charges_tried_at_fermi_levels": "above 4.43 eV", "formation_energy_in_hse06_ev": 5.35, "formation_energy_in_r2scan_ev": 4.72, "correction_included_in_hse06_ev": 0.17, "bonds_of_the_added_F": "Al at 1.80, Al at 1.91 Å", "atoms_with_most_spin": [{"atom": "Al24", "spin": 0.28, "from_the_added_atom_angstrom": 2.8, "bonds": "O at 1.79, O at 1.79, O at 1.80 Å"}, {"atom": "Al6", "spin": 0.2, "from_the_added_atom_angstrom": 3.4, "bonds": "O at 1.77, O at 1.84, O at 1.85 Å"}, {"atom": "Al44", "spin": 0.14, "from_the_added_atom_angstrom": 1.8, "bonds": "O at 1.74, O at 1.80, F at 1.80, N at 1.96 Å"}], "other_minima": [{"uncorrected_energy_over_this_in_hse06_ev": 0.26, "unpaired_electrons": 1}, {"uncorrected_energy_over_this_in_hse06_ev": 1.28, "unpaired_electrons": 1}], "unpaired_electrons_tried_in_either_method": [1], "starts": {"HSE06": 3, "r²SCAN": 33}, "largest_force_ev_per_angstrom": 0.031, "relaxed_positions_of_atoms_that_moved_over_0.15_angstrom": {"Al6": [7.94, 3.55, 7.36], "Al11": [0.45, 5.58, 0.49], "Al21": [5.76, 6.28, 0.67], "Al24": [7.69, 3.91, 10.22], "Al29": [2.93, 6.53, 0.23], "Al31": [4.15, 7.5, 8.04], "Al40": [2.28, 9.28, 0.03], "Al44": [4.98, 3.01, 7.96], "N49": [4.2, 5.68, 1.44], "N53": [2.75, 0.4, 10.22], "N61": [5.0, 2.7, 6.03], "O69": [5.21, 6.81, 9.48], "O71": [1.23, 7.13, 0.81], "O75": [3.26, 2.99, 8.25], "O78": [1.82, 5.01, 10.25], "O90": [7.33, 5.44, 0.52], "O104": [2.73, 6.82, 8.88], "O109": [3.68, 8.26, 0.42], "F112": [5.2, 4.39, 9.11]}}]}